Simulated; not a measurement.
{"formula": "Sr(NO3)2", "space_group": "Pa-3", "property": "the elastic constants, and the bulk, shear and Young's moduli", "method": {"name": "small strains, starting from the crystal as relaxed in r²SCAN+rVV10", "program": "our DFT code", "run_in": "r²SCAN+rVV10", "as_run": ["Our DFT code strained the relaxed crystal, in r²SCAN+rVV10."], "in_general": "The cell is strained slightly along each independent direction, its atoms are relaxed, and the elastic constants are read from the stresses, in the ground state's own method and magnetic order. The moduli are Hill's means for a dense polycrystal at 0 K. They say how a perfect crystal gives at first, and nothing of when it yields or breaks. Our DFT code, VASP or ABINIT gives the forces and stresses, and our own scripts fit the constants to them. Outside our DFT code they also relax the atoms, and they correct VASP's stress for its cutoff."}, "notes": ["Our DFT code strained the relaxed crystal, in r²SCAN+rVV10."], "values": {"bulk_modulus_in_GPa": 41, "shear_modulus_in_GPa": 15, "Young's_modulus_in_GPa": 41}, "structure": {"cell": {"a": 7.698}, "sites": [["Sr", "4a", 0, 0, 0], ["N", "8c", 0.3421, 0.3421, 0.3421], ["O", "24d", 0.0252, 0.7289, 0.7804]], "relaxed_in": "r²SCAN+rVV10", "starting_structure": "a measured one from the Crystallography Open Database"}, "notes_on_the_results": {"notes": ["Elastic constants in GPa (atoms relaxed under strains of about 1%): C₁₁ = 53.2, C₁₂ = 35.1, C₄₄ = 22.0.", "A polycrystal, by Hill's mean: bulk modulus 41.1 GPa, shear modulus 15.4 GPa, Young's modulus 41.1 GPa, Poisson's ratio 0.33."]}, "run_times": {"this_calculation": ["Our DFT code, r²SCAN+rVV10 relaxation in a fixed cell for the elastic constants, 3 runs (36 atoms, 54 k-points): from 15 s (1 step) to 73 s (6 steps) on 16 vCPUs, summing to 2.5 min."]}}